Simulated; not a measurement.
{"formula": "LaMgGa2", "space_group": "Pnma", "property": "Bader charges", "method": {"name": "r²SCAN, with Bader's analysis of the density", "program": "our DFT code", "known_error": "In our tests on over 100 crystals, our DFT code's and VASP's mean charges of an element differed by 0.01 e in the median, and by about 0.3 e at most, in perchlorates, where our DFT code's match a calculation with all the electrons."}, "notes": ["Sites are numbered by element in the order of the structure's list, and are given only where an element's atoms differ by 0.05 e or more.", "A Bader charge is not an oxidation state: in a salt it's usually smaller, and in an alloy it also counts how the atoms share the space.", "Our own script averages the atoms' charges, and gives any maximum of the density on a bond between two like atoms of a non-metal or metalloid to those atoms.", "Electrons between the atoms, as in an electride, count as an atom's unless the density has a maximum there."], "values": {"mean_charges_e": {"La": 1.42, "Mg": 1.39, "Ga": -1.41}, "charges_of_unlike_sites_e": {"Ga1": -0.7, "Ga2": -1.51, "Ga3": -1.26, "Ga4": -2.16}, "mean_basin_volumes_Å3": {"La": 25.1, "Mg": 8.2, "Ga": 30.2}}, "structure": {"cell": {"a": 14.65, "b": 4.382, "c": 11.681}, "sites": [["La", "4c", 0.0577, 0.25, 0.2397], ["La", "4c", 0.3019, 0.25, 0.4652], ["Mg", "4c", 0.0601, 0.25, 0.5536], ["Mg", "4c", 0.3093, 0.25, 0.165], ["Ga", "4c", 0.0297, 0.25, 0.9645], ["Ga", "4c", 0.1115, 0.25, 0.7802], ["Ga", "4c", 0.2834, 0.25, 0.7533], ["Ga", "4c", 0.3673, 0.25, 0.9392]], "relaxed_in": "r²SCAN", "starting_structure": "a calculated one from the Alexandria database"}, "ground_state": {"method": "r²SCAN", "program": "our DFT code", "energy_above_hull_meV_per_atom": 24, "magnetic_order": "none"}, "run_times": {"this_property": ["Our DFT code, r²SCAN single point with Bader charges (32 atoms, 144 k-points): 49 s on 16 vCPUs (Intel Xeon)."]}}